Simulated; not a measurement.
{"formula": "InSb(P2O7)2", "space_group": "Pna2_1", "property": "vacancy", "of": {"defect": "In vacancy", "charge": 0}, "method": {"name": "r²SCAN supercell, relaxed in a fixed cell", "program": "dft", "known_error": "In 25 pure metals the vacancy's energy was 0.3 eV from the measured one on average and up to 1.1 eV off, and five vacancies other than O's in compounds with a gap were 0.2 to 1.1 eV too low; no alloy or metallic compound was checked, and of magnetic compounds only two oxides, whose O vacancies were 0.3 and 0.9 eV too high."}, "notes": ["It is in a supercell of 160 atoms that repeats every 11.3 Å.", "In the compound the chemical potential of In is at most its element's, and wherever it is lower, the vacancy costs less by as much.", "Only the neutral defect was calculated, though in a crystal with a gap a charged one may cost less.", "The values leave out spin–orbit coupling.", "The remaining notes are on the crystal's structure and ground state.", "The gap in r²SCAN is typically 20 to 30% too narrow, by our tests."], "caution": "Some of these results are doubtful; see the notes after them.", "values": {"formation_energy_with_its_atom_put_in_its_element_eV": 12.35, "the_same_with_no_atom_moved_eV": 12.8, "element_as": "tetragonal In (space group I4/mmm)", "change_of_net_moment_muB": 3.0}, "structure": {"cell": {"a": 7.955, "b": 16.154, "c": 7.999}, "sites": [["In", "4a", 0.0167, 0.1261, -0.0008], ["Sb", "4a", 0.0191, 0.3773, 0.5012], ["P", "4a", 0.0885, 0.5672, 0.6245], ["P", "4a", 0.0962, 0.8136, 0.897], ["P", "4a", 0.1064, 0.3294, 0.8858], ["P", "4a", 0.1252, 0.0753, 0.5965], ["O", "4a", 0.0053, 0.3216, 0.7183], ["O", "4a", 0.0206, 0.4101, 0.9675], ["O", "4a", 0.0194, 0.0042, 0.5418], ["O", "4a", 0.0346, 0.4244, 0.2741], ["O", "4a", 0.0547, 0.1586, 0.5108], ["O", "4a", 0.068, 0.2559, 0.9926], ["O", "4a", 0.0742, 0.7194, 0.8857], ["O", "4a", 0.1006, 0.855, 0.7317], ["O", "4a", 0.1279, 0.4746, 0.5991], ["O", "4a", 0.1428, 0.094, 0.7788], ["O", "4a", 0.1972, 0.567, 0.0174], ["O", "4a", 0.2126, 0.8519, 0.3611], ["O", "4a", 0.2433, 0.3297, 0.496], ["O", "4a", 0.2461, 0.6163, 0.637]], "relaxed_in": "r²SCAN", "starting_structure": "a calculated one from the Materials Project"}, "ground_state": {"method": "r²SCAN", "program": "dft", "energy_above_hull_meV_per_atom": 0, "magnetic_order": "none"}, "notes_on_the_results": {"notes": ["Relaxing moves the nearest atoms: 6 O by between 0.07 Å inwards and 0.27 Å outwards. The only distance that shortens by 0.4 Å or more, to under 3.6 Å, is O–O, from 3.45 to 2.95 Å.", "The crystal's gap in r²SCAN is 4.15 eV, and the vacancy leaves 6.0 electrons in it, about 0.5 eV above the valence band, and 3.0 empty states in it, about 1.0 eV above the valence band. Further filled levels lie up to about 0.2 eV above the valence band.", "Many real oxides, nitrides and halides trap a hole on one or two anions beside a cation's vacancy, and a functional without exact exchange tends to spread it. So such a vacancy's empty levels may lie much deeper in the gap, and nothing here shows that it is a shallow acceptor.", "A learned potential (PET-OMat) gave DFT its first guess. It also pushed the atoms around this vacancy to look for other minima, and the lowest that it reached in that way led DFT to a higher form. From the undistorted crystal, DFT reached the same energy. Eight further starting structures for DFT had a new bond between two of the vacancy's anions, or one anion moved into the empty site. Those gave no clearly lower form. Also relaxed: the same site from a pushed guess, 0.33 eV higher (its largest move is O's 1.24 Å, its shortest new contact is O–O at 1.47 Å and its highest filled level lies about 0.8 eV above the valence band); the same site from a starting structure with an anion in the empty site, 0.35 eV higher (its largest move is O's 1.35 Å, its shortest new contact is O–O at 1.50 Å and its highest filled level lies about 0.9 eV above the valence band); the same site from a starting structure with an anion in the empty site, 1.59 eV higher (its largest move is O's 1.60 Å, its shortest new contact is O–O at 1.35 Å and its highest filled level lies about 1.1 eV above the valence band); the same site from a starting structure with an anion in the empty site, 2.19 eV higher."]}, "run_times": {"this_property": ["Choice of a supercell: 2 s on 16 vCPUs (Intel Xeon).", "The learned potential PET-OMat, relaxations of a supercell with a vacancy (159 atoms, 1 defect position): 11 min on 16 vCPUs (AMD EPYC).", "r²SCAN relaxation in a fixed cell, 23 runs (4 k-points): from 88 s (160 atoms, 8 steps) to 9.7 min (159 atoms, spin-polarised, 13 steps) on 16 vCPUs, summing to 83 min.", "r²SCAN single point, 40 runs: from 25 s (80 atoms, 16 k-points) to 2.5 min (159 atoms, 4 k-points, spin-polarised) on 16 vCPUs (AMD EPYC), summing to 65 min.", "Together these used 43 vCPU-hours.", "Its runs, timed or not, include those on the perfect crystal, but not any shared ones behind its element's energy."]}}